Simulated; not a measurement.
{"formula": "LaZnPO", "space_group": "P4/nmm", "property": "point defect", "of": {"defect": "P on O's site"}, "method": {"name": "HSE06 supercell at one k-point, with the atoms held where r²SCAN left them after a search in PBEsol, and corrected for its size", "program": "VASP 6.6.1, with our DFT code for the band gap and the permittivities, and pydefect 0.10.1 for the correction"}, "notes": ["Charges from +3 to −1 were calculated, in a supercell of 64 atoms whose images lie 11.4 Å apart. There, at one mean-value k-point, away from Γ, VASP relaxed 17 defect structures with PBEsol, and then, with r²SCAN, the best at each charge that the defect held. A relaxation stops, often at its first step in the second functional, once it is predicted to gain under 4 meV more in the first or 8 meV in the second, and that gain is counted. One that runs out of steps may have up to 50 meV left. The size correction (after Kumagai and Oba) uses a static permittivity of 19 to 26 by axis.", "Only the nearest neighbours are listed, so longer bonds may be left out."], "caution": "Some of these results are doubtful; see the notes after them.", "values": {"host_band_gap_eV": 1.43, "stable_charges": [3, 1, -1], "transition_levels": [{"charges": "+3/+1", "above_valence_band_eV": 0.66, "below_conduction_band_eV": 0.78}, {"charges": "+1/-1", "above_valence_band_eV": 1.06, "below_conduction_band_eV": 0.38}]}, "structure": {"origin_choice": 2, "cell": {"a": 4.028, "c": 8.94}, "sites": [["La", "2c", 0.25, 0.25, 0.3608], ["Zn", "2a", 0.75, 0.25, 0], ["P", "2c", 0.25, 0.25, 0.8388], ["O", "2b", 0.75, 0.25, 0.5]], "relaxed_in": "r²SCAN", "starting_structure": "a calculated one from the Materials Project"}, "ground_state": {"method": "r²SCAN", "program": "our DFT code", "energy_above_hull_meV_per_atom": 0, "magnetic_order": "none"}, "notes_on_the_results": {"notes": ["VASP then ran HSE06 on five of the defect's structures and on the perfect cell, with the atoms held. Those are the states that were stable in r²SCAN or might become so, and the hybrid hasn't tested any other charge. The valence-band top is the perfect cell's highest level, moved by r²SCAN's step from its k-point to the true top, and the gap of 1.4 eV is HSE06's by our DFT code.", "As the Fermi level rises through the gap, the defect's charge goes from +3 to +1, then −1. (+3/+1) lies 0.66 eV above the valence-band top and 0.78 eV below the conduction-band bottom. It takes more than one electron at once (negative U), and there the charge +2 lies 0.31 eV higher. (+1/−1) lies 1.06 eV above the valence-band top and 0.38 eV below the conduction-band bottom. It takes more than one electron at once (negative U), and there the charge 0 lies 0.37 eV higher by a hydrogen-like estimate.", "Counting from the valence-band top, the study from r²SCAN's energies, in the same gap, has (+3/+1) at 0.65 eV; (+1/−1) at 0.99 eV.", "At a charge of −1, it has 4 La at 2.58 Å and 4 O at 2.96 Å, where O had 4 La at 2.37 Å and 4 O at 2.85 Å. At a charge of +1, it has 3 O at 1.73 to 3.04 Å, where O had 4 La at 2.37 Å and 4 O at 2.85 Å (of which 4 La are now 2.63 to 2.85 Å away and 1 O is now 3.35 Å away), and lies 0.6 Å off the site. At a charge of +3, it has 2 O at 1.69 to 2.93 Å and 1 P at 2.14 Å, where O had 4 La at 2.37 Å and 4 O at 2.85 Å (of which 4 La are now 2.70 to 4.20 Å away and 2 O are now 3.81 to 4.14 Å away), and lies 1.8 Å off the site.", "Much of the conduction-band bottom lies on La, whose 4f levels r²SCAN misplaces, so the defect's levels are less sure than usual.", "The remaining notes are on the crystal's structure and ground state.", "At its size, the gap in r²SCAN is typically 20 to 40% too narrow, by our tests, and can be under half the real one."], "on_the_method": {"known_error": "This sort of defect wasn't checked systematically, but donors' levels deeper than 0.1 eV were 0.3 eV from measured ones on average, and anion vacancies' 0.5 eV."}}, "run_times": {"this_property": ["Our DFT code, r²SCAN single point (8 atoms, 64 k-points): 7 s on 4 vCPUs (AMD EPYC).", "Our DFT code, HSE06 single point with band energies (8 atoms, 147 k-points, bands at 2 k-points): 52 s on 16 vCPUs (AMD EPYC).", "Our DFT code, r²SCAN single point with band energies (8 atoms, 128 k-points, bands at 4 k-points): 7 s on 4 vCPUs (AMD EPYC).", "Our DFT code, r²SCAN DFPT Γ-point phonons, permittivity and Born charges with their ground state (8 atoms, 144 k-points, 486-point k-mesh for the density and further k-points of its own for the field's response): 33 s on 16 vCPUs (AMD EPYC).", "pydefect, finite-size charge corrections, 22 runs: 2 to 3 s each on 4 vCPUs (AMD EPYC), summing to 46 s.", "Its runs, timed or not, include those on the perfect crystal, and the semilocal search for the defect's structures."]}}